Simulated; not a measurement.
{"formula": "Sc2Ir4GaSi3", "space_group": "P-4m2", "property": "Mössbauer parameters", "of": {"nucleus": "193Ir"}, "method": {"name": "r²SCAN", "program": "dft", "known_error": "These runs use's own PAW data, which differ from the ground state's."}, "notes": ["Spin–orbit coupling is left out, which can move the gradients at and beside Ir. In our tests it moved some heavy elements' by next to nothing, and Bi's in Bi₂Se₃ by over half."], "structure": {"cell": {"a": 4.026, "c": 9.904}, "sites": [["Sc", "2g", 0, 0.5, 0.248], ["Ir", "1a", 0, 0, 0], ["Ir", "1b", 0.5, 0.5, 0], ["Ir", "2g", 0, 0.5, 0.6396], ["Ga", "1c", 0.5, 0.5, 0.5], ["Si", "1d", 0, 0, 0.5], ["Si", "2g", 0, 0.5, 0.8704]], "relaxed_in": "r²SCAN", "starting_structure": "a calculated one from the Alexandria database"}, "values": {"sites": {"Ir1": {"isomer_shift_mm_per_s": 0.11, "quadrupole_splitting_mm_per_s": 2.77, "Vzz_1e21_V_per_m2": 18.0, "asymmetry": 0, "Vzz_axis": "along c"}, "Ir2": {"isomer_shift_mm_per_s": 0.1, "quadrupole_splitting_mm_per_s": 2.83, "Vzz_1e21_V_per_m2": 18.4, "asymmetry": 0, "Vzz_axis": "along c"}, "Ir3": {"isomer_shift_mm_per_s": 1.41, "quadrupole_splitting_mm_per_s": 1.64, "Vzz_1e21_V_per_m2": 10.6, "asymmetry": 0.07, "Vzz_axis": "at right angles to c"}}, "mean_isomer_shift_mm_per_s": 0.76}, "ground_state": {"method": "r²SCAN", "program": "dft", "energy_above_hull_meV_per_atom": 73, "magnetic_order": "none"}, "notes_on_the_results": {"notes": ["The parameters are for atoms at rest. Velocities are for the γ ray of 73 keV. The splitting has the sign of eQVzz, for the ground level's tabulated quadrupole moment Q of +751 mb (Stone, IAEA, INDC(NDS)-0833, 2021). A site's number counts its element's sites in the structure's order.", "By Löwdin's projections in the DFT code, Ir1's d orbitals hold 8.14 electrons, and dxy + dx²−y² − (dxz + dyz)/2 − dz² is −0.20, with z along the axis of Vzz; Ir2's d orbitals hold 8.14 electrons, and dxy + dx²−y² − (dxz + dyz)/2 − dz² is −0.18, with z along the axis of Vzz; Ir3's d orbitals hold 8.21 electrons, and dxy + dx²−y² − (dxz + dyz)/2 − dz² is −0.06, with z along the axis of Vzz. These counts move charge from anions to cations, so they compare only between sites with like neighbours, and to about 0.03 electron. A positive imbalance makes Vzz more positive, but uneven p orbitals, which aren't counted, often outweigh it.", "The isomer shift is against Ir metal, from the density at the nucleus by a straight line that is fitted to the measured shifts of 7 sites. So few sites make the known error itself unsure, and five of them are complex ions, which we calculated in salts of our own choice."]}, "run_times": {"this_property": ["r²SCAN single point with electric field gradients (10 atoms, 2,400 k-points): 2.4 min on 4 vCPUs (Intel Xeon).", "r²SCAN single point with electric field gradients on a coarser k-mesh as a check (10 atoms, 1,152 k-points): 78 s on 4 vCPUs (Intel Xeon).", "r²SCAN single point (10 atoms, 576 k-points): 39 s on 4 vCPUs (Intel Xeon).", "Together these used 17 vCPU-minutes."]}}